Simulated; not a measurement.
{"formula": "Sc6As2P3Te", "space_group": "C2/m", "property": "electric field gradients and quadrupole couplings", "method": {"name": "r²SCAN", "program": "dft", "known_error": "In our tests on 74 crystals, 83 quadrupole couplings of various elements lay typically 10% from the measured ones, and within 25% four times in five, though small ones can be far off."}, "notes": ["The gradients are for atoms at rest. Vzz is the tensor's principal value of largest size. A coupling is the size of eQVzz/h, for the isotope's tabulated quadrupole moment Q (Stone, IAEA, INDC(NDS)-0833, 2021). A site's number counts its element's sites in the structure's order.", "Spin–orbit coupling is left out, which can move the gradients at and beside Te. In our tests it moved some heavy elements' by next to nothing, and Bi's in Bi₂Se₃ by over half."], "caution": "Some of these results are doubtful; see the notes after them.", "structure": {"cell": {"a": 16.842, "b": 3.851, "c": 7.758, "beta": 103.56}, "sites": [["Sc", "4i", 0.1665, 0, 0.0872], ["Sc", "4i", 0.1765, 0, 0.5845], ["Sc", "4i", 0.4988, 0, 0.7754], ["As", "4i", 0.3333, 0, 0.167], ["P", "2a", 0, 0, 0], ["P", "4i", 0.3354, 0, 0.6674], ["Te", "2c", 0, 0, 0.5]], "relaxed_in": "r²SCAN", "starting_structure": "a calculated one from the Alexandria database"}, "values": {"sites": {"Sc1": {"Vzz_1e21_V_per_m2": 0.02}, "Sc2": {"Vzz_1e21_V_per_m2": 0.24, "asymmetry": 0.02, "isotope": "45Sc", "quadrupole_coupling_size_MHz": 1.29, "highest_NQR_line_MHz": 0.276}, "Sc3": {"Vzz_1e21_V_per_m2": -0.43, "asymmetry": 0.46, "isotope": "45Sc", "quadrupole_coupling_size_MHz": 2.29, "highest_NQR_line_MHz": 0.481}, "As": {"Vzz_1e21_V_per_m2": 0.21, "asymmetry": 0.1, "Vzz_axis": "at 79° to its shortest bond (to Sc)", "isotope": "75As", "quadrupole_coupling_size_MHz": 1.54, "highest_NQR_line_MHz": 0.772}, "P1": {"Vzz_1e21_V_per_m2": 1.39, "asymmetry": 0.09}, "P2": {"Vzz_1e21_V_per_m2": -0.85, "asymmetry": 0.09}, "Te": {"Vzz_1e21_V_per_m2": 1.8, "asymmetry": 0.34}}}, "ground_state": {"method": "r²SCAN", "program": "dft", "energy_above_hull_meV_per_atom": 25, "magnetic_order": "none"}, "notes_on_the_results": {"notes": ["At As, a coarser mesh of k-points changes the gradient by 21%.", "By Löwdin's projections, As's p orbital along the axis of Vzz holds 1.39 electrons, and the two across it 1.39 each on average. These counts move charge from anions to cations, so they compare only between sites with like neighbours, and to about 0.03 electron. In our tests an imbalance of under 0.2 electron followed the gradient poorly.", "At Sc1, Sc2, Sc3, P1, P2 and Te, a coarser mesh of k-points may change the gradient by up to a quarter, or by 0.04 × 10²¹ V/m² where it is small.", "At Sc1 the asymmetry comes out as 0.06, and 45Sc's coupling and highest NQR line as 0.113 and 0.024 MHz. Only Vzz is given as a value, and it shows only that the gradient is near zero, since in a metal so small a one may be mostly the k-mesh's noise."]}, "run_times": {"this_property": ["r²SCAN single point with electric field gradients, 2 runs (12 atoms): 11 s (392 k-points) and 25 s (864 k-points) on 16 vCPUs (AMD EPYC).", "r²SCAN single point (12 atoms, 392 k-points): 21 s on 16 vCPUs (AMD EPYC).", "Together these used 15 vCPU-minutes."]}}